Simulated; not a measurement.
{"formula": "K3GdBr6", "space_group": "C2", "property": "electric field gradients and quadrupole couplings", "method": {"name": "r²SCAN+rVV10", "program": "dft", "known_error": "In our tests on 74 crystals, none a known magnet or with a U, 83 quadrupole couplings lay typically 10% from the measured ones, but small ones can be far off, and in four salts with nearly degenerate d orbitals Fe's Mössbauer splittings were mostly 1.6 to 3 times too large."}, "notes": ["The gradients are for atoms at rest. Vzz is the tensor's principal value of largest size. A coupling is the size of eQVzz/h, for the isotope's tabulated quadrupole moment Q (Stone, IAEA, INDC(NDS)-0833, 2021). A site's number counts its element's sites in the structure's order.", "Spin–orbit coupling is left out, which can move the gradients at and beside Gd. In our tests it moved some heavy elements' by next to nothing, and Bi's in Bi₂Se₃ by over half.", "The gradient at Gd is less sure than the known error says: in our tests on three metals, Gd's was 0.4 to 1.6 times the measured one.", "The gradients are those of the magnetic state, whose order, uneven filling of the orbitals or slight distortion can give a site a gradient or an asymmetry that the structure's symmetry forbids. Where it makes a site's atoms differ, the largest is given. An NQR line leaves out the hyperfine field of that order, which would split it.", "The remaining notes are on the crystal's structure and ground state.", "The gap of a halide in r²SCAN+rVV10 is typically 25 to 35% too narrow, by our tests.", "r²SCAN+rVV10 can choose the wrong magnetic order, or give one to a crystal that really has none."], "caution": "The crystal's structure or ground state is in some doubt; see the notes after the results.", "structure": {"cell": {"a": 8.008, "b": 13.444, "c": 7.681, "beta": 110.86}, "sites": [["K", "2a", 0, 0, 0], ["K", "2a", 0, 0.324, 0], ["K", "2b", 0, 0.8437, 0.5], ["Gd", "2a", 0, 0.6581, 0], ["Br", "4c", 0.2075, 0.6615, 0.7689], ["Br", "4c", 0.2223, 0.8084, 0.2252], ["Br", "4c", 0.2287, 0.5103, 0.2281]], "relaxed_in": "r²SCAN+rVV10", "starting_structure": "a calculated one, made by putting other elements into a structure from the Materials Project or the Crystallography Open Database and relaxing it with the learned potential PET-OMat"}, "values": {"sites": {"K1": {"Vzz_1e21_V_per_m2": 0.78, "asymmetry": 0.59, "isotope": "39K", "quadrupole_coupling_size_MHz": 1.14, "highest_NQR_line_MHz": 0.602}, "K2": {"Vzz_1e21_V_per_m2": 0.78, "asymmetry": 0.05, "isotope": "39K", "quadrupole_coupling_size_MHz": 1.13, "highest_NQR_line_MHz": 0.567}, "K3": {"Vzz_1e21_V_per_m2": 0.49, "asymmetry": 0.38, "isotope": "39K", "quadrupole_coupling_size_MHz": 0.722, "highest_NQR_line_MHz": 0.37}, "Gd": {"Vzz_1e21_V_per_m2": -1.49, "asymmetry": 0.02, "isotope": "155Gd", "quadrupole_coupling_size_MHz": 45.7, "highest_NQR_line_MHz": 22.9}, "Br1": {"Vzz_1e21_V_per_m2": 5.99, "asymmetry": 0.61, "Vzz_axis": "towards a neighbouring Gd", "isotope": "79Br", "quadrupole_coupling_size_MHz": 44.7, "highest_NQR_line_MHz": 23.7}, "Br2": {"Vzz_1e21_V_per_m2": 6.21, "asymmetry": 0.62, "Vzz_axis": "towards a neighbouring Gd", "isotope": "79Br", "quadrupole_coupling_size_MHz": 46.4, "highest_NQR_line_MHz": 24.6}, "Br3": {"Vzz_1e21_V_per_m2": 9.25, "asymmetry": 0.1, "Vzz_axis": "towards a neighbouring Gd", "isotope": "79Br", "quadrupole_coupling_size_MHz": 69.0, "highest_NQR_line_MHz": 34.6}}}, "ground_state": {"method": "r²SCAN+rVV10", "program": "dft", "energy_above_hull_meV_per_atom": 60, "magnetic_order": "ferromagnetic", "kind_of_order_is_decided_in_this_method": false}, "notes_on_the_results": {"notes": ["By Löwdin's projections, Br1's p orbital along the axis of Vzz holds 1.81 electrons, and the two across it 1.89 each on average; Br2's p orbital along the axis of Vzz holds 1.80 electrons, and the two across it 1.89 each on average; Br3's p orbital along the axis of Vzz holds 1.80 electrons, and the two across it 1.90 each on average. These counts move charge from anions to cations, so they compare only between sites with like neighbours, and to about 0.03 electron. In our tests an imbalance of under 0.2 electron followed the gradient poorly.", "The remaining notes are on the crystal's structure and ground state.", "The magnetic order is undecided, since the lowest states are too close to rank with confidence. The spins lie 7.7 Å or more apart and hardly couple, so they would be paramagnetic at all but the lowest temperatures."]}, "run_times": {"this_property": ["r²SCAN+rVV10 single point with electric field gradients (10 atoms, 180 k-points, spin-polarised): 76 s on 16 vCPUs (Intel Xeon).", "r²SCAN+rVV10 single point (10 atoms, 180 k-points, spin-polarised): 2.3 min on 16 vCPUs (Intel Xeon).", "Together these used 57 vCPU-minutes."]}}